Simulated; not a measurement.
{"formula": "CaLa2TiO6", "space_group": "P2_1/c", "property": "surface energy and band edges", "of": {"face": "(1 1 1)", "termination": "O, with O at 0.24 Å and 2 O at 0.38 Å beneath it as cut"}, "method": {"name": "r²SCAN on a slab, with HSE06 for the band edges that are marked so", "program": "dft", "known_error": "In our tests on ten faces, ionisation energies were on average 0.4 eV off in HSE06 and 0.8 in r²SCAN, and up to 1.1 and 1.7 too low (MgO), and seven faces' affinities 0.3 and 0.4 eV off on average, and up to 0.9 and 1.2; the surface energy is untested."}, "notes": ["The band edges are the crystal's own, and leave out the face's states in the gap.", "The cut parts a slightly buckled plane of atoms, and a face that ends in the whole plane can have very different values.", "The cut breaks 12.8 La–O (2.41 to 2.95 Å), 4.3 Ca–O (2.29 to 2.30 Å) and 4.3 Ti–O (1.98 Å) bonds per nm², for the two new faces together.", "The slab is bare and stoichiometric. A learned potential (PET-OMat) chose its cut and starting positions, from which r²SCAN relaxed it, with its middle held. A reconstruction may have been missed.", "The remaining notes are on the crystal's structure and ground state.", "In a wide-gap oxide of Ti, V, Nb, Ta, Mo or W, the gap in r²SCAN is typically 0 to 15% below the measured edge of absorption, by our tests."], "caution": "Some of these results are doubtful; see the notes after them.", "values": {"surface_energy_J_per_m2": 0.98, "ionisation_energy_eV": 6.0, "electron_affinity_eV": 2.29, "ionisation_energy_hse06_eV": 6.71, "electron_affinity_hse06_eV": 1.73, "gap_at_face_eV": 3.44, "filled_surface_states_above_valence_top_eV": 0.26, "tensile_surface_stress_averaged_over_directions_N_per_m": 1.3, "outer_atoms_move_out_from_slab_middle_A": {"O": -0.47}}, "structure": {"cell": {"a": 5.677, "b": 5.876, "c": 9.906, "beta": 124.73}, "sites": [["Ca", "2a", 0, 0, 0], ["La", "4e", 0.2616, 0.0514, 0.7481], ["Ti", "2d", 0.5, 0, 0.5], ["O", "4e", 0.164, 0.0421, 0.2707], ["O", "4e", 0.2713, 0.6818, 0.0517], ["O", "4e", 0.3837, 0.2202, 0.0619]], "relaxed_in": "r²SCAN", "starting_structure": "a calculated one from the Alexandria database", "slab": {"atoms": 120, "thickness_A": 17.3, "surface_cell": {"a": 8.17, "b": 11.52, "gamma": 91.5}}}, "ground_state": {"method": "r²SCAN", "program": "dft", "energy_above_hull_meV_per_atom": 6, "magnetic_order": "none"}, "notes_on_the_results": {"notes": ["Relaxing moves O atoms by up to 1.0 Å, so the values are of a face that has rearranged, and may no longer end as it was cut."]}, "run_times": {"this_property": ["The learned potential PET-OMat, first guess at the structure, which DFT may not use (20 atoms): 9 s on 4 vCPUs (Intel Xeon).", "The learned potential PET-OMat, screening and relaxations of candidate slabs, 4 runs (at most 128 atoms): from 1.8 min (1 face) to 9.2 min (14 faces) on 16 vCPUs (AMD EPYC), summing to 15 min.", "r²SCAN relaxation in a fixed cell, 6 runs (cell with vacuum): from 21 s (60 atoms, 6 k-points, 8 steps) to 68 s (120 atoms, 4 k-points, 6 steps) on 16 vCPUs, summing to 4.0 min.", "r²SCAN single point, 9 runs: from 11 s (40 atoms, 24 k-points) to 3.3 min (120 atoms, 8 k-points, cell with vacuum) on 16 vCPUs (Intel Xeon), summing to 9.0 min.", "r²SCAN single point, 5 runs: from 18 s (20 atoms, 60 k-points) to 49 s (40 atoms, 6 k-points, cell with vacuum) on 4 vCPUs (Intel Xeon), summing to 2.9 min.", "r²SCAN single point with band energies, 3 runs (cell with vacuum): from 98 s (60 atoms, 12 k-points, bands at 22 k-points) to 3.7 min (120 atoms, 6 k-points, bands at 17 k-points) on 16 vCPUs (Intel Xeon), summing to 7.3 min.", "r²SCAN single point with band energies, 2 runs (20 atoms, bands at 1 k-point): 13 s (36 k-points) and 19 s (24 k-points) on 4 vCPUs (Intel Xeon).", "HSE06 single point with band energies (20 atoms, 24 k-points, bands at 3 k-points): 27 s on 16 vCPUs (Intel Xeon).", "HSE06 single point, 3 runs (cell with vacuum): from 72 s (40 atoms, 6 k-points) to 3.6 min (80 atoms, 4 k-points) on 16 vCPUs (Intel Xeon), summing to 6.8 min.", "Together these used 12 vCPU-hours.", "These runs were for 4 cuts of its faces together."]}}